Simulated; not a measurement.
{"formula": "ScTaFe2", "space_group": "Fm-3m", "property": "magnetic moments under pressure", "method": {"name": "r²SCAN, from cells of slightly less and more volume with the shape and atoms relaxed, at 0 K", "program": "dft", "known_error": "In our tests of r²SCAN on three strongly magnetic metals, the net moment's fall with pressure was within 12% of the measured one in two of them, but three times too small in YFe₂, and in 29 crystals whose d ln m/d ln V was 1 or more, another meta-GGA found no magnetic order in half, and typically differed by a factor of two in the rest."}, "notes": ["The values leave out spin–orbit coupling.", "The remaining notes are on the crystal's structure and ground state.", "r²SCAN puts the magnetic metals Cr, Fe and Co too low in energy beside many of their compounds, so one that has been made can seem unstable, most of all where that element is among its competing phases.", "r²SCAN can give a metal moments that are too large, or that the real one lacks, and can choose the wrong order."], "caution": "The crystal's structure or ground state is in some doubt; see the notes after the results.", "values": {"log_moment_slope_with_log_volume": 10.1, "hydrostatic_bulk_modulus_GPa": 121}, "structure": {"cell": {"a": 6.134}, "sites": [["Sc", "4a", 0, 0, 0], ["Ta", "4b", 0.5, 0.5, 0.5], ["Fe", "8c", 0.25, 0.25, 0.25]], "relaxed_in": "r²SCAN", "starting_structure": "a calculated one from the Materials Project"}, "ground_state": {"method": "r²SCAN", "program": "dft", "energy_above_hull_meV_per_atom": 133, "magnetic_order": "antiferromagnetic"}, "notes_on_the_results": {"notes": ["With 2% less and more volume (steps of 0.02 in ln V), and the shape and atoms relaxed, in the same magnetic order, the pressure changes by +2.59 and −2.23 GPa, which is a bulk modulus of 121 GPa.", "The integral of the spin density's size, which is 0.69 μB per atom, changes by −20.78% when squeezed and by +19.44% when stretched, so d ln m/d ln V is 10.05.", "The remaining notes are on the crystal's structure and ground state.", "Another structure of this formula, one from Alexandria in space group P4/mmm, lies 30 meV per atom below the crystal.", "In its magnetic order, a distortion strains the crystal by up to 0.6%, which is averaged out in the structure that is given."]}, "run_times": {"this_property": ["r²SCAN relaxation in a fixed cell, 9 runs (8 atoms, 768 k-points, spin-polarised, 1 step): 11 to 29 s each on 16 vCPUs, summing to 2.9 min."]}}